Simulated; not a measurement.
{"formula": "TlPbAs3S6", "space_group": "Fdd2", "property": "relaxed structure and formation energy", "method": {"name": "r²SCAN", "program": "dft", "known_error": "On compounds other than oxides and halides in our tests, it missed measured formation enthalpies by 0.06 eV per atom and volumes by 1.6% on average. Its competing phases and elements may have used any of our builds. Put on one zero, their energies agreed within 0.13 meV per atom in nine of ten, but about one magnetic run in fifty ended in another state."}, "notes": ["A learned potential took the relaxation's first steps, and DFT finished it. No distortion of lower symmetry was looked for, except any that an order of spins or orbitals brings, so the crystal may be unstable against one.", "The values with spin–orbit coupling rest on a further run, with no atom moved. All the others leave it out. In our tests on four compounds of Pb, formation energies lay 0.12 eV per atom below measured enthalpies on average without the coupling, and 0.03 below with it.", "The hull is built from a list of measured and predicted phases of these elements, in the same method. Most of those were relaxed by a learned potential and then loosely by DFT, which in a few left the potential's cell as it was.", "Without spin–orbit coupling, which lowers free atoms of Tl, Pb, Bi and Po, the cohesive energy is too high.", "A label such as As1 counts that element's sites, in the structure's order.", "Our list of phases has no other structure of this formula, so none was compared.", "Without spin–orbit coupling, the gap in r²SCAN of a compound of Pb, Bi or Po can be far wider than the real one, as it is in PbTe and Bi₂Te₃.", "With spin–orbit coupling a gap in r²SCAN is usually too narrow, so it needn't be nearer the real one than the gap without."], "caution": "Some of these results are doubtful; see the notes after them.", "structure": {"cell": {"a": 15.639, "b": 48.373, "c": 5.969}, "sites": [["Tl", "16b", 0.0439, 0.2173, 0], ["Pb", "16b", 0.0215, 0.1224, 0.063], ["As", "16b", 0.0113, 0.0333, 0.1688], ["As", "16b", 0.0504, 0.1671, 0.5677], ["As", "16b", 0.0957, 0.0756, 0.6033], ["S", "16b", 0.0019, 0.4595, 0.041], ["S", "16b", 0.0307, 0.3706, 0.0077], ["S", "16b", 0.0445, 0.2974, 0.9732], ["S", "16b", 0.1051, 0.4955, 0.6641], ["S", "16b", 0.1095, 0.3316, 0.5018], ["S", "16b", 0.1166, 0.4181, 0.5122]], "relaxed_in": "r²SCAN", "before_relaxation": {"source": "a measured one from the Crystallography Open Database", "space_group": "Fdd2", "cell": {"a": 15.476, "b": 47.453, "c": 5.847}, "sites": [["Tl", "16b", 0.0455, 0.2196, 0], ["Pb", "16b", 0.0256, 0.1223, 0.0639], ["As", "16b", 0.0117, 0.0338, 0.179], ["As", "16b", 0.0528, 0.1669, 0.5806], ["As", "16b", 0.0967, 0.0758, 0.6204], ["S", "16b", 0.0032, 0.4598, 0.0599], ["S", "16b", 0.0299, 0.3714, 0.0159], ["S", "16b", 0.0433, 0.2968, 0.9879], ["S", "16b", 0.1062, 0.4955, 0.6759], ["S", "16b", 0.1076, 0.3307, 0.5089], ["S", "16b", 0.1157, 0.4187, 0.5159]]}}, "values": {"formation_energy_eV_per_atom": -0.329, "energy_above_hull_meV_per_atom": 0, "cohesive_energy_eV_per_atom": 3.17, "band_gap_eV": 1.98, "gap_is_direct": false, "least_direct_gap_eV": 2.0, "density_g_per_cm3": 4.88, "volume_Å3_per_atom": 25.66, "magnetic_order": "none", "formation_energy_with_spin_orbit_eV_per_atom": -0.291, "band_gap_with_spin_orbit_eV": 1.79, "least_direct_gap_with_spin_orbit_eV": 1.79, "dimensions_of_bonding": 3, "is_polar": true, "nearest_neighbours_Å": {"As–S": 2.23, "Pb–S": 2.8, "Tl–S": 3.17}, "neighbours": {"Tl": "7 S at 3.17 to 3.51 Å [1 more S at 3.88 Å]", "Pb": "5 S at 2.80 to 3.06 Å [1 more S at 3.43 Å]", "As1, As2 and As3": "3 S at 2.23 to 2.35 Å [AsS₃ trigonal pyramid]", "S1": "2 As at 2.26 and 2.32 Å (102° apart) and 1 Tl at 3.45 Å", "S2": "1 As at 2.25 Å and 1 Pb at 2.80 Å (As–S–Pb 95°)", "S3 and S4": "2 As at 2.29 to 2.35 Å (89 to 96° apart) and 2 Tl at 3.22 to 3.51 Å", "S5 and S6": "1 As at 2.23 to 2.24 Å, 2 Pb at 2.93 to 3.06 Å and 1 Tl at 3.17 to 3.37 Å"}, "shortest_distances_of_other_pairs_Å": {"Tl–As": 3.54}, "lowest_mixture_of_other_formulas": [{"formula": "Pb2As2S5", "space_group": "P2_1", "share_of_atoms": 0.409, "formation_energy_eV_per_atom": -0.398, "structure_is_from": "the Materials Project"}, {"formula": "TlAsS2", "space_group": "P2_1/c", "share_of_atoms": 0.364, "formation_energy_eV_per_atom": -0.332, "structure_is_from": "the Materials Project"}, {"formula": "As2S3", "space_group": "P2_1/c", "share_of_atoms": 0.227, "formation_energy_eV_per_atom": -0.168, "structure_is_from": "the Materials Project"}], "energy_above_that_mixture_meV_per_atom": -7}, "measured": ["Measured at an unlisted temperature: a = 15.476 Å, b = 47.453 Å and c = 5.847 Å (Balić-Žunić and Engel, Zeitschrift für Kristallographie 165, 261, 1983; COD 9008312). The relaxed volume is 5.2% larger. In the measured cell, the relaxed fractional coordinates put every atom within 0.13 Å of its measured place.", "Measured: density 5.09 g/cm³ (edenharterite, calculated from X-ray cell).", "Measured: density 5.13 g/cm³ (edenharterite, calculated from X-ray cell).", "Measured: volume 24.40 Å³/atom (diffraction)."], "notes_on_the_results": {"notes": ["Its formula gives only the ratio of its atoms. Judged by their distances, some form As6S12 groups.", "Its volume ends 5% larger than in the measured structure from which it began, which is beyond the usual error.", "Through its 7 S, Tl shares edges with 1 Pb and 2 As, and corners with 4 Tl, 2 Pb and 8 As. Through its 5 S, Pb shares edges with 1 Tl, 2 Pb and 1 As, and corners with 2 Tl and 3 As. Through its 3 S, As1 shares an edge with 1 As, and corners with 5 Tl and 1 As (As–S–As 102°). Through its 3 S, As2 shares edges with 1 Tl and 1 Pb, and corners with 1 Tl, 1 Pb and 1 As (As–S–As 96°). Through its 3 S, As3 shares an edge with 1 Tl, and corners with 2 Tl, 2 Pb and 2 As (As–S–As 96 to 102°).", "The formation energy is relative to hcp Tl, fcc Pb, black As (not its usual form) and orthorhombic S₈.", "The relaxed crystal is itself among the listed phases, one from the Materials Project, and the Materials Project or the COD lists a sample in its space group.", "No moments survive from a start with parallel spins.", "The band gap is indirect, from the zone-boundary point k = (0.5, 0.5, 0.5) to a point near k = (0.89, 1, 0.43). At their nearest, the two edges' k-points lie 0.18 Å⁻¹ apart. The least direct gap lies at a point near k = (0.89, 1, 0.43). Here k is in the reciprocal axes of the conventional cell.", "Its band edges weren't searched for again with spin–orbit coupling, so its gap with that may be too wide."]}, "run_times": {"relaxation_and_ground_state": ["The learned potential PET-MAD, first guess at the structure, which DFT may not use (44 atoms): 17 s on 4 vCPUs (AMD EPYC).", "r²SCAN single point, 2 runs (44 atoms, 15 k-points): 12 s and 25 s (spin-polarised) on 16 vCPUs (AMD EPYC).", "r²SCAN relaxation, 2 runs (44 atoms): 55 s (60 k-points, 2 steps) and 62 s (15 k-points, 10 steps) on 16 vCPUs (AMD EPYC).", "r²SCAN single point with band energies, 4 runs (44 atoms, 15 k-points): from 37 s to 69 s (both of those: bands at 39 k-points) on 16 vCPUs (AMD EPYC), summing to 3.4 min.", "r²SCAN+SOC single point with band energies (44 atoms, 15 k-points, bands at 13 k-points): 1.9 min on 16 vCPUs (AMD EPYC).", "Together these used 2.1 vCPU-hours."]}}